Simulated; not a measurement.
{"material": "amorphous Al₅₂Si₃₅Ta₁₃ oxide", "nominal_atomic_percent": {"Al": 18.54, "O": 64.35, "Si": 12.48, "Ta": 4.63}, "how_its_cells_were_made": "The learned potential PET-MAD-S 1.6 cooled 6 melts of about 100 atoms (starting temperature 3500 to 4500 K) at 77 to 99 K/ps, with its pressure corrected to DFT's, to 45% of their starting temperature, and then to 300 K in a few ps. VASP, in r²SCAN+rVV10 without spin, then relaxed each glass's atoms and volume at 0 K. Springs kept the hot anions from pairing. So fast a quench leaves more disorder than a real glass has, and the composition may really crystallise or unmix.", "cell": "Number 5 of 6. One cell's values scatter about the glass's.", "atoms_in_the_cell": {"Al": 19, "O": 65, "Si": 12, "Ta": 5}, "structure": {"method": "A learned potential's quench, last relaxed in r²SCAN+rVV10 by our DFT code.", "cubic_cell_side_angstrom": 10.813, "positions_angstrom": {"Al": [[0.92, 10.01, 8.06], [8.68, 5.24, 1.6], [5.65, 10.43, 8.93], [4.4, 7.56, 1.06], [3.26, 10.6, 0.69], [9.49, 3.25, 0.07], [0.98, 1.08, 10.59], [3.91, 5.47, 9.21], [2.48, 0.08, 3.82], [2.16, 6.92, 6.85], [9.0, 4.63, 4.92], [10.01, 1.66, 8.11], [1.55, 1.78, 6.17], [4.2, 3.35, 6.61], [6.65, 3.09, 1.83], [4.32, 6.8, 4.33], [0.35, 5.7, 10.25], [5.15, 0.61, 3.67], [3.57, 8.49, 9.3]], "O": [[10.69, 2.14, 0.42], [3.42, 3.95, 9.92], [2.84, 1.23, 7.22], [1.79, 6.0, 0.42], [0.35, 2.72, 7.16], [10.05, 2.24, 2.93], [0.21, 3.83, 4.7], [8.89, 1.09, 6.91], [4.8, 2.33, 3.78], [8.84, 2.54, 9.29], [6.07, 2.94, 9.79], [5.5, 7.79, 3.59], [4.82, 10.18, 7.4], [9.06, 5.13, 3.25], [4.53, 4.66, 7.73], [1.34, 10.43, 0.79], [8.02, 8.43, 9.48], [6.09, 8.14, 1.17], [10.23, 10.01, 2.53], [2.77, 6.66, 5.2], [5.0, 2.76, 1.31], [0.43, 0.75, 8.95], [8.85, 0.31, 4.25], [10.41, 7.11, 9.62], [1.22, 8.37, 6.67], [7.6, 5.57, 5.54], [0.75, 10.78, 6.38], [1.67, 9.45, 4.23], [1.33, 1.41, 4.35], [1.3, 5.35, 6.54], [2.68, 3.31, 5.73], [7.99, 3.68, 0.9], [3.92, 5.0, 3.86], [3.49, 8.85, 0.28], [2.38, 9.62, 8.86], [2.68, 1.45, 0.02], [8.25, 2.78, 4.83], [5.94, 10.25, 2.68], [5.15, 1.86, 6.75], [3.49, 0.19, 2.43], [6.69, 6.14, 8.53], [5.5, 4.01, 5.53], [7.76, 6.31, 0.51], [1.18, 5.97, 3.18], [10.07, 4.87, 0.51], [10.14, 9.34, 8.26], [5.41, 8.7, 9.33], [7.17, 3.29, 7.44], [4.78, 0.43, 10.27], [0.82, 8.0, 1.68], [3.32, 7.06, 2.33], [1.9, 3.51, 2.98], [8.01, 8.71, 3.16], [9.6, 4.71, 6.62], [3.08, 6.91, 8.42], [6.44, 0.56, 5.04], [10.01, 8.93, 4.95], [0.42, 4.61, 8.89], [3.85, 0.17, 5.0], [9.91, 9.34, 0.09], [7.42, 1.71, 2.53], [6.29, 4.38, 2.95], [5.18, 6.74, 5.96], [6.89, 0.87, 8.45], [4.76, 6.45, 10.48]], "Si": [[8.64, 1.74, 3.54], [9.67, 8.51, 9.51], [6.43, 8.75, 2.7], [0.68, 9.35, 5.48], [4.15, 0.54, 6.58], [1.77, 6.72, 1.86], [0.16, 4.41, 7.32], [0.64, 2.71, 3.55], [0.18, 9.39, 1.26], [7.23, 2.43, 8.84], [5.13, 3.87, 3.92], [9.22, 9.63, 3.72]], "Ta": [[6.73, 7.23, 10.1], [4.32, 2.43, 10.51], [7.27, 1.67, 6.22], [6.26, 5.51, 6.74], [1.95, 4.88, 4.52]]}}, "density": {"method": "The volume that VASP's r²SCAN+rVV10 gave after the learned potential's quench.", "known_error": "It was 4% from the measured density (root mean square) in 45 oxide glasses and dense films.", "g_per_cm3": 3.67}, "thermal_conductivity": {"method": "Calculated by the harmonic theory of Allen and Feldman, in r²SCAN+rVV10 without spin, by our plane-wave PAW DFT code. That relaxed the cell's atoms again at its volume, to 0.003 eV/Å, and found its force constants by perturbation theory, at 500 eV and Γ. They were interpolated to 4×4×4 wavevectors, with the long-ranged forces of the Born charges. A mode's diffusivity sums its couplings to the others by the heat flux, and we gave that sum's delta function a Gaussian's standard deviation of 1.4 meV, which is four spacings of the lower half of the modes. The modes have Bose–Einstein statistics, and the structure is frozen at every temperature. Anharmonicity, the long free paths of sound waves, any electrons' heat and a film's interfaces are left out.", "known_error": "It usually reads low, and it failed its check on films. For about 55 bulk oxide glasses at room temperature, it gave a median 0.8 of the measured value, and 0.65 to 1.1 for eight in ten. About a quarter of those were measured as diffusivities, which we multiplied by our own heat capacities. For 19 oxide and nitride films the median was 0.8 too, but that range was 0.5 to 1.6, and it predicted the changes between one laboratory's films no better than assuming none. In–Zn and In–Ga–Zn oxides read 0.45 to 0.75, and no oxide of Hf or Zr could be checked. Other temperatures are nearly unchecked, and the cold values can be much lower still, as Si₃N₄'s was at 100 K.", "at_300_k_w_per_m_k": 0.944, "along_x_y_and_z_at_300_k_w_per_m_k": [1.0, 0.848, 0.979], "by_temperature_w_per_m_k": {"100 K": 0.419, "150 K": 0.618, "200 K": 0.761, "250 K": 0.866, "300 K": 0.944, "400 K": 1.05, "500 K": 1.11, "600 K": 1.15}}, "dielectric_response": {"method": "Perturbation theory in r²SCAN+rVV10 by our DFT code, on a shifted 2×2×2 mesh, with the ions' part from the harmonic modes at Γ. One soft mode can dominate that part in a cell.", "known_error": "These weren't themselves checked against measurements. In 356 oxide cells both constants were a median 2% above those of a method in VASP, whose static constant erred by about 25% against measured oxides. That one was 1.6 to 1.8 times too high for five of nine films with much La or Zr, and only 0.4 to 0.6 of the four highest measured constants, those of Nb₂O₅, SrTa₂O₆, LaLuO₃ and a bismuth borate.", "electronic_dielectric_constant": 2.8, "static_dielectric_constant": 7.96, "mean_born_charges_e": {"Al": 2.87, "O": -1.82, "Si": 3.26, "Ta": 4.9}}, "run_times": ["r²SCAN+rVV10 relaxation, perturbation theory with a field and Allen–Feldman sums in our DFT code (101 atoms): 404 s on 16 vCPUs (AMD EPYC)."]}